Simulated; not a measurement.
{"what": "The least recoil energy that knocks SiF(OH)₂ off a surface, as in sputtering and in the ion step of plasma atomic layer etching", "surface": "α-quartz SiO₂(0001) with 9.7 geminal silanols per nm², then modified (added HF: 6 in the cell, or 4.2 per nm²)", "kick": "It's given to the group SiF(OH)₂, led by its Si, along the outward normal. All its atoms get the same velocity, whereas a real collision usually hits one. Of a recoil of the Si alone, only 35% would be the motion of the group as a whole, so its threshold could be quite different.", "series": "Other records change the material, its ending, the modifier, its coverage, the kicked atoms or the angle.", "method": "Born–Oppenheimer molecular dynamics in plane-wave PAW DFT, with r²SCAN in VASP, a cutoff of 400 eV and no dipole correction. It has Γ alone, Gaussian smearing of 0.08 eV, whose free energy it follows, and the PAW files F, H, O and Si.", "search": "The kicked atoms are given one common velocity, and the rest start still, at 0 K. Velocity Verlet moves them on VASP's forces, with no thermostat and a time step that keeps each move under about 0.1 Å. As bonds stretch, the electrons are solved again from spin-polarised starts, and a lower state is taken. A trial near the threshold then goes back to about where that state became the lower. The energy that it still gains is added to the outward motion of the kicked atoms and their ligands. A trial ends once the leading atom has turned back, or has come clear, with whatever it carries, by 2.5 Å more than the covalent radii's sum and at least 4 Å, or by 0.8 Å less once it's over the whole slab and pulled by under 0.2 eV/Å. One that does neither in 1.6 ps or 700 steps, or that nears the slab's next image, counts as not leaving. One that is clear counts as leaving if it has energy to spare. That is its kinetic energy along the normal, less the binding that remains and the numerical drift of the total energy, of which a hot molecule, or one with atoms that weren't kicked, is charged only its rise's share. The binding comes from the slab and the fragment calculated apart, each neutral and as it stands. Kicks are tried until one that takes it off and one that doesn't lie within 6%. That assumes that a stronger kick never does less, which can fail where the atom runs into others or can take them with it.", "limits": "This is one site and one direction, and counts only the first flight. What leaves is taken to be neutral, and the electrons stay in their lowest state that was found. Their total spin is free to change, which a real flight may be too quick for, and would then cost more. There are no vibrations, which would spread the threshold, and no spin–orbit coupling, which would lower it for a heavy open-shell atom. It isn't the ion energy at which sputtering begins, since an ion passes on only part of its energy, and that has to be turned outwards.", "check_against_measurements": "Three thresholds in r²SCAN were checked against electron-beam damage. A threshold's largest part is the energy to free an atom, which was checked by 24 elements' cohesive energies, without zero-point or spin–orbit terms. In r²SCAN those are a mean of 0.36 eV (6%) off, and the differences between elements 0.51 eV (25%), of which 94% have the right sign. The three thresholds meet the marks that were set beforehand, and those differences miss theirs, of 20%. Neither check has a surface of this sort, so it's unchecked.", "slab": "F₆H₃₄O₈₄Si₃₅, over 144 Å². The slab was cut from the bulk crystal, with five planes of Si. Its lowest layers are held at the bulk's places, and their cut bonds are capped with OH. Its top was annealed with the learned potential PET-MAD-S 1.6, and r²SCAN+rVV10 then chose among several forms. The modified layer is the lowest, in r²SCAN+rVV10 in our DFT code, of those that learned potentials proposed after 9,449 trial structures. A plasma leaves a layer that is less ordered, and often thicker. Its lattice is r²SCAN+rVV10's, from our DFT code. Its free atoms were relaxed in r²SCAN in VASP, to a largest force of 0.03 eV/Å.", "threshold_in_r²SCAN": {"no_threshold": "The search was stopped unfinished, for want of computing time. A kick of 13.6 eV didn't take the Si off."}, "the_kicked_atoms": {"about": "In r²SCAN, before the kick. Bonds are judged by distance, up to 1.25 times the covalent radii's sum, but none is counted between a compound's cations, and only one for an H on a non-metal. Bader's charges scatter by about 0.1 e between like atoms.", "kicked_mass_Da": 81.1, "depth_of_the_Si_under_the_highest_atom_Å": 2.85, "bonds_to_the_rest_Å": {"Si–O": [1.61]}, "bonds_within_the_group_Å": {"Si–O": [1.6, 1.62], "Si–F": [1.59], "O–H": [0.99, 1.0]}, "in_the_way": "Going straight, a kicked H would pass 1.14 Å from O 132. They're 1.58 Å apart at rest, and their covalent radii sum to 0.97.", "Bader_charges_e": {"the_kicked_Si": 3.23, "the_whole_group": 0.8, "mean_of_the_atoms_that_hold_it": {"O": -1.62}}, "the_slab's_gap_on_these_k_points_eV": 6.33}, "frozen_removal_energy": {"about": "The energy to take the kicked atoms far away with every atom frozen, theirs and the slab's, as single points on the r²SCAN structure. The slab and the free atoms are each neutral, and each the lowest that a few starting spins led to. The other methods start from r²SCAN's electronic states, and only rVV10 has long-range dispersion. Nothing relaxes, so it's more than a desorption energy.", "eV": {"r²SCAN": 7.56, "r²SCAN+rVV10": 7.91, "PBEsol": 7.66, "RPBE": 6.34, "HSE06": 7.29}, "the_methods": "agree that it costs energy", "spread_eV": 1.57, "spread_%_of_r²SCAN's": 20.8, "moments_in_r²SCAN_μB": {"free SiF(OH)₂": 1, "the slab that is left": 1.0}}, "trials_in_r²SCAN": [{"kick_eV": 10.88, "outcome": "the Si turned back", "after_fs": 144, "steps_calculated": 96, "highest_rise_of_the_group's_centre_Å": 2.31, "drift_of_the_total_energy_%_of_the_kick": 3.0}, {"kick_eV": 13.6, "outcome": "SiF(OH)₂(OH₂) comes clear, but would fall back", "after_fs": 514, "steps_calculated": 416, "highest_rise_of_the_group's_centre_Å": 10.59, "kinetic_energy_along_the_normal_eV": 0.58, "binding_that_remains_eV": 1.16, "spare_eV": -0.56, "gained_by_changes_of_spin_state_eV": 0.02, "drift_of_the_total_energy_%_of_the_kick": -0.3}], "tests_of_the_method": {"The frozen removal energy in r²SCAN on a shifted 2×2 mesh": {"eV": 7.56, "difference_eV": 0.01, "difference_%": 0.1}}, "structure": {"about": "In Å, with atoms counted from 0.", "cell": [[12.878, 0.0, 0.0], [-6.439, 11.153, 0.0], [0.0, 0.0, 26.1]], "symbols": ["Si", "Si", "Si", "Si", "Si", "Si", "Si", "O", "O", "O", "O", "O", "O", "O", "O", "O", "O", "O", "O", "O", "O", "Si", "Si", "Si", "Si", "Si", "Si", "Si", "O", "O", "O", "O", "O", "O", "O", "O", "O", "O", "O", "O", "O", "O", "H", "H", "H", "H", "H", "H", "H", "H", "H", "H", "H", "H", "H", "H", "O", "O", "O", "O", "O", "O", "O", "O", "O", "O", "O", "O", "O", "O", "Si", "Si", "Si", "Si", "Si", "Si", "Si", "O", "O", "O", "O", "O", "O", "O", "O", "O", "O", "O", "O", "O", "O", "Si", "Si", "Si", "Si", "Si", "Si", "Si", "O", "O", "O", "O", "O", "O", "O", "O", "O", "O", "O", "O", "O", "O", "Si", "Si", "Si", "Si", "Si", "Si", "Si", "O", "O", "O", "O", "O", "O", "O", "H", "O", "O", "O", "O", "O", "O", "O", "F", "H", "H", "H", "F", "H", "H", "H", "H", "H", "H", "H", "F", "F", "H", "H", "F", "H", "H", "H", "H", "F", "H", "H", "H"], "positions": [[-0.493, 2.562, 3.098], [-1.413, 7.342, 3.098], [4.106, 0.968, 3.098], [3.186, 5.748, 3.098], [2.267, 10.528, 3.098], [7.786, 4.155, 3.098], [6.866, 8.935, 3.098], [0.478, 3.7, 3.697], [-0.442, 8.48, 3.697], [5.077, 2.107, 3.697], [4.157, 6.887, 3.697], [9.677, 0.514, 3.697], [8.757, 5.293, 3.697], [-5.042, 10.073, 3.697], [-2.709, 11.097, 4.291], [2.81, 4.724, 4.291], [1.891, 9.504, 4.291], [7.41, 3.131, 4.291], [6.49, 7.911, 4.291], [-0.869, 1.538, 4.291], [-1.789, 6.317, 4.291], [-3.974, 10.299, 4.89], [1.545, 3.926, 4.89], [0.625, 8.706, 4.89], [6.144, 2.333, 4.89], [5.224, 7.113, 4.89], [10.744, 0.739, 4.89], [-3.054, 5.519, 4.89], [0.299, 1.628, 2.0], [-0.621, 6.408, 2.0], [4.898, 0.035, 2.0], [3.978, 4.815, 2.0], [3.058, 9.595, 2.0], [8.578, 3.222, 2.0], [7.658, 8.001, 2.0], [-1.658, 3.46, 2.441], [-2.578, 8.24, 2.441], [2.942, 1.867, 2.441], [2.022, 6.647, 2.441], [7.541, 0.274, 2.441], [6.621, 5.054, 2.441], [5.701, 9.833, 2.441], [0.004, 0.703, 2.009], [-0.916, 5.483, 2.009], [-1.836, 10.263, 2.009], [3.683, 3.89, 2.009], [2.764, 8.669, 2.009], [8.283, 2.296, 2.009], [7.363, 7.076, 2.009], [10.314, 3.192, 2.192], [-3.484, 7.972, 2.192], [2.035, 1.599, 2.192], [1.115, 6.379, 2.192], [6.634, 0.006, 2.192], [5.714, 4.786, 2.192], [4.794, 9.565, 2.192], [2.015, 2.513, 5.507], [1.117, 7.298, 5.496], [6.621, 0.911, 5.469], [5.709, 5.708, 5.507], [4.791, 10.498, 5.536], [10.329, 4.14, 5.565], [-3.49, 8.892, 5.504], [-4.67, 11.139, 6.088], [0.855, 4.763, 6.085], [-0.122, 9.526, 6.053], [5.462, 3.187, 6.091], [4.547, 7.977, 6.092], [10.063, 1.61, 6.073], [9.11, 6.365, 6.068], [1.706, 1.473, 6.706], [0.803, 6.253, 6.687], [-0.171, 11.018, 6.648], [5.424, 4.676, 6.719], [4.5, 9.46, 6.747], [10.045, 3.069, 6.756], [-3.801, 7.844, 6.691], [0.264, 1.705, 7.381], [-0.665, 6.481, 7.314], [4.791, 0.136, 7.235], [3.987, 4.964, 7.395], [3.052, 9.723, 7.412], [8.588, 3.336, 7.402], [7.626, 8.085, 7.345], [2.803, 1.682, 7.877], [1.896, 6.455, 7.854], [7.332, 0.026, 7.828], [6.539, 4.879, 7.872], [5.627, 9.632, 7.908], [-1.733, 3.228, 7.943], [-2.704, 8.021, 7.865], [-0.446, 2.503, 8.596], [-1.383, 7.339, 8.475], [4.141, 0.991, 8.439], [3.205, 5.813, 8.531], [2.25, 10.625, 8.502], [7.834, 4.192, 8.54], [6.928, 8.916, 8.538], [0.563, 3.608, 9.23], [-0.389, 8.488, 9.01], [5.169, 2.118, 8.96], [4.118, 6.996, 9.14], [9.585, 0.714, 8.948], [8.809, 5.326, 9.144], [-4.902, 9.952, 9.193], [3.813, 0.037, 9.696], [2.805, 4.858, 9.763], [1.811, 9.723, 9.784], [7.373, 3.267, 9.787], [6.481, 7.932, 9.748], [-0.778, 1.49, 9.804], [-1.756, 6.391, 9.734], [-3.821, 10.325, 10.34], [1.665, 3.909, 10.371], [0.62, 8.754, 10.239], [6.102, 2.397, 10.246], [5.089, 7.404, 10.355], [11.64, 1.181, 11.315], [-3.017, 5.592, 10.338], [1.905, 0.104, 11.466], [0.554, 6.963, 13.319], [-0.257, 9.225, 11.515], [5.282, 3.128, 11.425], [4.5, 8.562, 11.313], [10.048, 1.296, 11.447], [9.185, 6.361, 11.591], [3.762, 8.427, 11.97], [2.481, 2.674, 11.008], [2.73, 8.426, 13.256], [7.404, -0.517, 13.258], [7.362, 4.506, 12.882], [5.755, 10.88, 11.785], [-4.411, 2.191, 13.269], [-3.15, 8.99, 11.008], [6.695, 1.024, 10.791], [9.54, 1.028, 9.878], [6.518, 4.427, 12.405], [2.135, 1.788, 11.271], [5.4, 6.109, 11.223], [7.66, 0.412, 13.109], [9.507, 1.719, 12.179], [4.308, 3.034, 11.408], [7.42, 11.007, 11.721], [-4.069, 2.253, 14.169], [9.205, 7.34, 11.532], [5.266, 10.043, 11.592], [12.411, 2.201, 12.262], [-2.508, 4.201, 10.905], [-4.828, 3.092, 13.078], [-0.037, 7.574, 12.85], [1.32, 7.368, 10.624], [8.217, -1.052, 13.334], [-2.206, 9.089, 11.261], [7.862, 5.24, 12.481], [0.631, 6.191, 12.735], [0.927, 4.698, 11.549], [1.938, 7.801, 13.274], [6.599, -1.267, 12.172], [3.226, 8.249, 14.065]], "held_atoms": [0, 1, 2, 3, 4, 5, 6, 7, 8, 9, 10, 11, 12, 13, 14, 15, 16, 17, 18, 19, 20, 21, 22, 23, 24, 25, 26, 27, 28, 29, 30, 31, 32, 33, 34, 35, 36, 37, 38, 39, 40, 41, 42, 43, 44, 45, 46, 47, 48, 49, 50, 51, 52, 53, 54, 55], "kicked_atoms": [117, 124, 140, 131, 145, 146], "direction_of_the_kick": [0, 0, 1], "moves_of_over_0.2_Å_by_the_end_of_the_trial_at_13.6_eV": {"O 56": [0.3, 0.02, -0.2], "Si 70": [0.13, 0.1, -0.19], "O 77": [0.09, 0.27, -0.4], "O 81": [-0.13, 0.08, -0.28], "O 84": [0.08, 0.1, -0.17], "O 87": [-0.1, -0.17, 0.08], "O 88": [-0.18, 0.04, 0.09], "Si 91": [0.19, 0.03, -0.2], "O 99": [-0.17, 0.04, 0.17], "O 102": [0.29, -0.32, 0.11], "O 104": [-0.03, 0.06, -0.28], "O 105": [-0.21, 0.08, 0.0], "O 107": [0.06, -0.26, -0.17], "O 110": [0.34, -0.26, -0.43], "Si 112": [-0.36, 0.24, -0.09], "Si 115": [-0.02, -0.14, 0.16], "Si 116": [0.1, -0.12, -0.17], "Si 117": [-0.7, 1.79, 10.88], "Si 118": [-0.13, 0.04, 0.15], "O 119": [-0.64, 0.45, -0.61], "O 120": [-0.07, 0.72, 0.45], "O 121": [0.36, 0.13, 0.15], "O 122": [-0.08, -0.25, 0.14], "O 123": [0.2, -0.41, 0.12], "O 124": [0.27, 1.61, 9.34], "O 125": [-0.11, 0.23, 0.0], "H 126": [0.22, -0.51, 0.09], "O 128": [0.31, -0.54, 0.15], "O 129": [1.67, -0.08, -0.55], "O 130": [3.35, -4.43, 2.71], "O 131": [-0.51, 4.65, 10.74], "O 132": [1.89, 0.46, 5.02], "O 133": [-0.56, 0.4, 0.28], "F 134": [-0.03, -0.18, 0.11], "H 135": [2.08, -0.26, -0.58], "H 136": [4.34, -5.3, 3.33], "H 137": [-0.1, 0.1, -0.32], "F 138": [0.14, -0.3, -0.54], "H 139": [1.83, -0.91, -1.27], "H 140": [0.94, 1.31, 7.65], "H 142": [-0.45, 0.97, -1.41], "H 143": [1.13, -0.49, 4.04], "H 144": [-0.43, 0.16, -0.11], "H 145": [0.59, 5.44, 11.69], "F 146": [-2.38, 0.35, 11.16], "F 147": [-0.17, 0.15, 0.4], "H 148": [2.21, -0.03, 4.37], "H 149": [0.2, 0.71, 0.22], "F 150": [-0.31, -0.17, 0.03], "H 151": [1.17, -0.4, -0.3], "H 152": [-0.55, 0.23, 0.2], "H 153": [2.52, -5.12, 2.2], "H 154": [-0.45, 0.62, 0.78], "H 156": [0.11, -0.04, 0.22], "H 157": [0.46, 0.24, -0.21], "H 158": [0.21, -1.04, -0.08]}}, "run_times": ["r²SCAN relaxation in VASP (159 atoms): 1,469 s on 32 vCPUs (Intel Xeon).", "single point in VASP (r²SCAN), 5 runs (150 to 159 atoms): 89 to 2,901 s each on 32 vCPUs (AMD EPYC, Intel Xeon).", "single points of a free atom or molecule in VASP, in several spin states (r²SCAN), 2 runs (6 to 9 atoms): 62 to 125 s each on 16 vCPUs (AMD EPYC, Intel Xeon).", "a leg of a r²SCAN trajectory in VASP, 25 runs (159 atoms): 345 to 9,358 s each on 32 vCPUs (AMD EPYC, Intel Xeon).", "single points in VASP (r²SCAN, r²SCAN+rVV10, PBEsol, RPBE), 2 runs (153 to 159 atoms): 171 to 565 s each on 32 vCPUs (AMD EPYC).", "single points of a free atom or molecule in VASP, in several spin states (r²SCAN, r²SCAN+rVV10, PBEsol, RPBE) (6 atoms): 100 s on 16 vCPUs (AMD EPYC).", "r²SCAN single point in VASP, with Bader's charges by critic2 (159 atoms): 137 s on 32 vCPUs (Intel Xeon).", "single points in VASP (r²SCAN, HSE06), 2 runs (153 to 159 atoms): 850 to 1,338 s each on 32 vCPUs (Intel Xeon).", "single points of a free atom or molecule in VASP, in several spin states (r²SCAN, HSE06) (6 atoms): 72 s on 16 vCPUs (AMD EPYC)."]}